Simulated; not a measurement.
{"formula": "ScRu2Bi", "space_group": "Fm-3m", "property": "optical response and colour of a metal", "method": {"name": "r²SCAN", "program": "dft", "known_error": "In our tests on 21 metals, its reflectance near 633 nm missed the measured one by 4 percentage points in the median, but by 19 to 28 in copper, TiN and AuAl₂, and in an earlier test by 38 in VN."}, "notes": ["The spectrum is that of independent particles, without local fields or spin–orbit coupling. The free electrons' damping isn't calculated, but taken as 0.1 eV. The transitions between bands are smeared by 0.1 eV, and their lifetimes, which would smooth peaks and dips, are left out.", "A reflectance is a flat surface's at normal incidence, and the colour is that of its mirror reflection in daylight. They and ε are means over polarisations. The film is free-standing and has that mean ε, and the sunlight is AM1.5G. The sphere is far smaller than the wavelength, and a value for a range is a mean over photon energy. The dip is the lowest clear local minimum from 390 to 750 nm, and its place is only rough."], "caution": "Some of these results are doubtful; see the notes after them.", "values": {"unscreened_plasma_energy_of_free_electrons_eV": null, "lowest_plasmon_eV": null, "interband_onset_eV": null, "reflectance_percent": {"450 nm": 53, "550 nm": 54, "633 nm": 56, "650 nm": 56}, "permittivity_at_633_nm": {"ε1": 15, "ε2": 31}, "dip_in_reflectance": {"wavelength_nm": 500, "reflectance_percent": 46}, "interband_ε2": {"0.5 eV": 23, "0.75 eV": 15, "1 eV": 14, "1.25 eV": 18, "1.5 eV": 24, "2 eV": 31, "3 eV": 19, "5 eV": 10}, "colour_CIELAB": {"L*": 78, "a*": 5, "b*": 1, "C*": 5}, "sunlight_absorbed_by_an_opaque_piece_percent": 48, "daylight_through_a_10_nm_film_percent": 18, "absorption_of_a_small_sphere_in_water_um2_per_um3": {"400 to 700 nm": 9.5, "700 to 1350 nm": 2.2}, "mean_interband_ε2_from_800_to_2500_nm": 18}, "structure": {"cell": {"a": 6.465}, "sites": [["Sc", "4a", 0, 0, 0], ["Ru", "8c", 0.25, 0.25, 0.25], ["Bi", "4b", 0.5, 0.5, 0.5]], "relaxed_in": "r²SCAN", "starting_structure": "a calculated one from the Alexandria database"}, "ground_state": {"method": "r²SCAN", "program": "dft", "energy_above_hull_meV_per_atom": 103, "magnetic_order": "none"}, "notes_on_the_results": {"notes": ["In this method it is a semimetal, whose few free carriers depend on how the Fermi level is smeared. Their plasma energy comes out about 0.9 eV, which is too rough to count as a value, and the plasmon gets none either.", "Up to 8 eV, the mean ε₂ of the transitions between bands has local peaks of 31 at 2.0 eV, 25 at 2.8 eV, 24 at 4.1 eV and 9.7 at 7.0 eV. It is already over 1 at 0.3 eV, the lowest energy that is looked at, so no onset is given.", "Between 0.5 and 5 eV, a small sphere of it in water absorbs with its most prominent peak at 3.20 eV, where its cross-section for each volume is 27 μm² per μm³ and ε is 0.66 + 11i. By 5 eV that cross-section has risen further, to 51. The sphere's plasmon needs ε₁ near −3.5 and a small ε₂.", "The remaining notes are on the crystal's structure and ground state.", "The ground state's bands, in r²SCAN, touch or overlap only slightly, and that functional can close a real gap."]}, "run_times": {"this_property": ["r²SCAN single point with independent-particle optics (4 atoms, 1,024 k-points, 65 bands, k·p interpolation between the k-points): 38 s on 4 vCPUs (Intel Xeon)."]}}